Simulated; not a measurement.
{"formula": "CuNi3Sn2S8", "space_group": "Imm2", "property": "orbital make-up of the electronic states", "method": {"name": "r²SCAN, with Löwdin's projections of the states", "program": "our DFT code", "known_error": "In our tests on 61 crystals, our DFT code and VASP agreed within 0.05 eV on a centre and 1 point on a share nine times in ten, but another choice of orbitals often changes a share by 10 to 60% of itself, and typically moves a centre by 0.1 eV, or by 0.3 for an early metal's d and 0.7 for a metal's p."}, "notes": ["Our DFT code projects the states on free atoms' orbitals, made orthogonal by Löwdin's method, and our own script averages over energy, so counts and shares are approximate.", "A shell's centre is the mean energy of the middle 80% of its filled states, over all its element's atoms, and its marks are the means around their 10% and 90% points. Its count includes its share of the bonds, so a formally empty shell has one too.", "Energies are from the Fermi level, and states are counted down to −12 eV, or −17 for Sn 5s, Sn 5p and S 3p. A shell may have gaps between its marks, so its centre is a mean and needn't be a level. Weight in a distant band can pull a mark far out, and the centre too.", "Densities of states are of both spins, and are converged to about 5%, except beside narrow peaks and in dips. Those at the Fermi level are averaged over about 0.1 eV, so beside a steep edge they take in its tail.", "The rest of the states lies in shells that aren't named, such as most elements' outer s, or in no orbital, as between the atoms. Most metals' empty p shells aren't projected on, so their neighbours' counts and shares take in part of that weight.", "These states are calculated without spin–orbit coupling, which would split Sn 5p.", "The remaining notes are on the crystal's structure and ground state.", "Without a U, r²SCAN can turn an insulating sulfide or selenide with moments into a metal, as r²SCAN did GaV₄S₈ in our tests, though most such metals had no gap in HSE06 either.", "r²SCAN can give a metal moments that are too large, or that the real one lacks, and can choose the wrong order."], "caution": "The crystal's structure or ground state is in some doubt; see the notes after the results.", "values": {"filled_shells": {"Cu 3d": {"electrons_per_atom": 9.6, "centre_eV": -2.19, "lower_mark_eV": -3.9, "upper_mark_eV": -0.8}, "Ni 3d": {"electrons_per_atom": 8.5, "centre_eV": -2.56, "lower_mark_eV": -4.6, "upper_mark_eV": -1.1}, "Sn 5s": {"electrons_per_atom": 1.2, "centre_eV": -8.57, "lower_mark_eV": -14.7, "upper_mark_eV": -3.8}, "Sn 5p": {"electrons_per_atom": 2.0, "centre_eV": null, "lower_mark_eV": null, "upper_mark_eV": -2.2}, "S 3p": {"electrons_per_atom": 4.7, "centre_eV": -3.58, "lower_mark_eV": -6.2, "upper_mark_eV": -1.0}}, "states_at_the_fermi_level_per_eV_per_atom": 0.42, "mean_states_per_eV_per_atom_in_ranges_from_the_fermi_level": {"−1.5 to 0 eV": 0.64, "−0.3 to 0 eV": 0.36, "0 to 0.3 eV": 0.3, "0 to 1.5 eV": 0.31}, "shares_at_the_fermi_level_percent": {"S 3p": 50, "Ni 3d": 34, "Cu 3d": 9, "Sn 5p": 1, "Sn 5s": 1, "the rest": 4}, "states_at_the_fermi_level_per_eV_per_atom_of_its_element": {"Cu 3d": 0.53, "Ni 3d": 0.68, "Sn 5s": 0.025, "Sn 5p": 0.034, "S 3p": 0.37}}, "structure": {"cell": {"a": 7.032, "b": 7.222, "c": 10.03}, "sites": [["Cu", "2a", 0, 0, 0], ["Ni", "2b", 0, 0.5, 0.2766], ["Ni", "4c", 0.2513, 0, 0.3866], ["Sn", "4d", 0, 0.2512, 0.6388], ["S", "4c", 0.246, 0, 0.1492], ["S", "4c", 0.258, 0, 0.6262], ["S", "4d", 0, 0.2261, 0.3853], ["S", "4d", 0, 0.274, 0.8881]], "relaxed_in": "r²SCAN", "starting_structure": "a calculated one from the Materials Project"}, "ground_state": {"method": "r²SCAN", "program": "our DFT code", "energy_above_hull_meV_per_atom": 42, "magnetic_order": "ferrimagnetic", "kind_of_order_is_decided_in_this_method": false}, "notes_on_the_results": {"notes": ["Part of Sn 5p lies far down, among the s bands, which pull its lower mark down to −13.9 eV, and can pull its centre too, which comes out at −7.11 eV, so neither is given as a value.", "Within 1.5 eV of the Fermi level the density of states, per eV and atom and averaged over about 0.1 eV, is highest (0.91) at the lower end of that range. Within 1.5 eV of the Fermi level it is lowest (0.21) at +0.55 eV.", "The remaining notes are on the crystal's structure and ground state.", "The magnetic order is undecided, since the lowest states are too close to rank with confidence."]}, "run_times": {"this_property": ["Our DFT code, r²SCAN single point with density of states (14 atoms, 7×7×7 k-mesh, 13×13×13 k-mesh for the density of states, spin-polarised): 3.2 min on 16 vCPUs (AMD EPYC)."]}}